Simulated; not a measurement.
{"title": "Ge (second layer) + Si (top layer) → Ge (top layer) + Si (second layer), on H-covered Si(001)-2×1, strained by −1.5% in its plane", "sort": "direct exchange between the top two layers", "process": "epitaxy on Si from the vapour, or its doping, pretreatment or contamination", "equation": "Ge (second layer) + Si (top layer) → Ge (top layer) + Si (second layer)", "surface": "H-covered Si(001)-2×1, strained by −1.5% in its plane: rows of dimers, eight to a cell. Each dangling bond bears H.", "series": [{"series": "direct exchange between the top two layers, as the strain changes (dopant: Ge; crystal: Si; face: (001)-2×1; cover: H)", "what_changes": "the strain", "here": "strained by −1.5% in its plane"}, {"series": "direct exchange between the top two layers, as the cover changes (dopant: Ge; crystal: Si; face: (001)-2×1; strain: strained by −1.5% in its plane)", "what_changes": "the cover", "here": "H"}, {"series": "direct exchange between the top two layers, as the dopant changes (crystal: Si; face: (001)-2×1; cover: H; strain: strained by −1.5% in its plane)", "what_changes": "the dopant", "here": "Ge"}], "method": {"slab": "The slab has 7 atomic layers, and was built, before its strain, at the bulk's r²SCAN+rVV10 lattice constants. Its lowest two layers are held, as is the underside's ending of H. The top's reconstruction and cover were chosen, and weren't tested against others. For this record DFT relaxed all but the 64 held atoms of the slab's 160 (GeSi₁₁₁H₄₈), in a periodic cell of 15.14 by 15.14 Å at 90° (2.29 nm²) that is 22.5 Å high.", "dft": "Plane-wave PAW DFT in our DFT code, with a cutoff of 510 eV (around which the plane waves fade out), the single k-point (0.25, 0.25), Gaussian smearing of 0.02 eV and a dipole correction. Structures were converged on r²SCAN+rVV10's own forces, to 0.03 eV/Å unless a doubt says otherwise, by our optimiser, in which a learned potential only chooses the next point. Each energy is then a single point with a search for lower electronic states, magnetic ones included. The values in HSE06-D3(BJ), rev-vdW-DF2 and RPBE are such single points on r²SCAN+rVV10's structures, and not those methods' own minima or saddles. RPBE has no dispersion term, so can put a state that dispersion binds, as it does a large adsorbed molecule, far too high.", "search": "Paths were searched with the potential PET-MAD (PET-MAD-S 1.6, learned from r²SCAN without spin), with D3(BJ) added. It relaxed 32 chains of images to 2 given ends, and found 32 paths, repeats included. 5 of the lowest paths were then tried in DFT. The record gives one that runs downhill from the gas if there is one, and otherwise the lowest, preferring those without side reactions. Each saddle has a negative curvature in DFT, and was followed down on both sides. A lower path, or another reaction altogether, may exist.", "clusters": "A value “on a cluster” is the slab's in HSE06-D3(BJ), plus the named method's less HSE06-D3(BJ)'s on H30GeSi25, which is cut from each structure around the reacting atoms, with H on its 24 cut bonds. A gas is its own cluster. Those runs are our DFT code's, all-electron and scalar-relativistic, with the functionals in x2c-TZVPPall with added diffuse functions, and with no counterpoise correction. Whatever the cluster leaves out, such as most of a molecule's binding by dispersion, stays the hybrid's.", "zero_point_terms": "They are harmonic, from the vibrations of 10 atoms at and around the reacting bonds, with all the others held. Each is for r²SCAN+rVV10's own states, and needn't suit a method whose value is between others.", "warnings": "The optimiser's points go through the program's interface for dynamics, which can warn of a trajectory's energy whenever the search jumps to an unrelated structure. A real change of electronic state at a given structure shows against its single point, and is then listed as a doubt."}, "known_errors": ["This sort of step hasn't been checked against measurements. Where 17 of our saddles' energies from the gas were set against experiments, mostly for small molecules on silicon and metals, r²SCAN+rVV10 was off by 0.38 eV on average (70% of their mean size), and too low in 16. On the same structures the error was 0.30 eV (55%) in rev-vdW-DF2, 0.28 eV (51%) in RPBE.", "In 94 random steps of this kind, a second search with two to four times the tries found a path more than 0.1 eV lower, or one with no barrier, in 6, where barriers averaged 1.0 eV. Six slower ones hadn't ended, and neither search can find a mechanism that wasn't among its routes.", "On our structures, mostly of non-metals, VASP's single points repeated 133 of r²SCAN+rVV10's barriers to 0.008 eV on average (1% of their mean size), and 159 reaction energies to 0.012 eV (1%). A finer k-mesh moved such values by under 0.01 eV on average (under 1%), and by 0.17 eV at most.", "Energies are electronic ones, extrapolated to no smearing, with no zero-point, thermal or entropy terms and no spin–orbit coupling. They hold for this slab and coverage, and the slab's size wasn't varied for this case."], "doubts": ["Some of these results are doubtful; see the notes after them."], "reacting_bonds": {"site_and_mechanism": "the two bonded atoms swap places directly, with no adatom or vacancy to help"}, "outcome": "4 saddles were found on the path.", "values": [{"quantity": "barrier", "definition": "The energy of saddle 2 less that of the surface before the step. It's the path's largest rise from a minimum to a later saddle.", "eV": {"r²SCAN+rVV10": 3.43, "HSE06-D3(BJ)": 3.59, "rev-vdW-DF2": 3.23, "RPBE": 3.18, "ωB97M-V on a cluster": null}, "agreement": "The slab's 3 methods with dispersion span 0.36 eV, or 10% of r²SCAN+rVV10's value.", "zero_point_term_to_add_eV": {"r²SCAN+rVV10": -0.08}}, {"quantity": "reverse barrier", "definition": "The energy of saddle 2 less that of the path's end. It's the largest such rise on the way back from the path's end.", "eV": {"r²SCAN+rVV10": 3.33, "HSE06-D3(BJ)": 3.5, "rev-vdW-DF2": 3.14, "RPBE": 3.11, "ωB97M-V on a cluster": null}, "agreement": "The slab's 3 methods with dispersion span 0.36 eV, or 11% of r²SCAN+rVV10's value.", "zero_point_term_to_add_eV": {"r²SCAN+rVV10": -0.08}}, {"quantity": "reaction energy", "definition": "The energy of the path's end less that of the surface before the step. It's negative where the step releases energy. The product is the minimum in which this path ends, and may not be the lowest.", "eV": {"r²SCAN+rVV10": 0.1, "HSE06-D3(BJ)": 0.09, "rev-vdW-DF2": 0.09, "RPBE": 0.08, "ωB97M-V on a cluster": 0.13}, "agreement": "The slab's 3 methods with dispersion agree on the sign, and span 0.01 eV. RPBE, without dispersion, has the same sign as r²SCAN+rVV10.", "zero_point_term_to_add_eV": {"r²SCAN+rVV10": -0.01}}], "rate_constants": {"about": "log₁₀ of rates in s⁻¹ over one saddle at one site, by harmonic transition-state theory. Each takes its method's energies, and r²SCAN+rVV10's quantum vibrations of the atoms that the zero-point terms cover, with those under 50 cm⁻¹ raised to that. The spread is that of the methods with dispersion. It isn't the whole error, since tunnelling, other paths, anharmonic motion and the other atoms' entropy are left out. None is given where a barrier is too low for the theory, or from a molecule that the method binds by under 3kT. They haven't been checked against measurements, and aren't rates of growth or etching.", "tables": [{"of": "From the surface before the step over saddle 2.", "rates": [{"celsius": 400, "log10_per_second": {"r²SCAN+rVV10": -11.3, "HSE06-D3(BJ)": -12.5, "rev-vdW-DF2": -9.8, "RPBE": -9.4}, "spread_in_decades": 2.7}, {"celsius": 600, "log10_per_second": {"r²SCAN+rVV10": -5.5, "HSE06-D3(BJ)": -6.4, "rev-vdW-DF2": -4.3, "RPBE": -4.0}, "spread_in_decades": 2.1}, {"celsius": 800, "log10_per_second": {"r²SCAN+rVV10": -1.8, "HSE06-D3(BJ)": -2.5, "rev-vdW-DF2": -0.8, "RPBE": -0.6}, "spread_in_decades": 1.7}, {"celsius": 1000, "log10_per_second": {"r²SCAN+rVV10": 0.7, "HSE06-D3(BJ)": 0.1, "rev-vdW-DF2": 1.5, "RPBE": 1.7}, "spread_in_decades": 1.4}]}, {"of": "Backwards from the path's end over saddle 2.", "rates": [{"celsius": 400, "log10_per_second": {"r²SCAN+rVV10": -10.7, "HSE06-D3(BJ)": -11.9, "rev-vdW-DF2": -9.2, "RPBE": -8.9}, "spread_in_decades": 2.7}, {"celsius": 600, "log10_per_second": {"r²SCAN+rVV10": -5.0, "HSE06-D3(BJ)": -5.9, "rev-vdW-DF2": -3.8, "RPBE": -3.6}, "spread_in_decades": 2.1}, {"celsius": 800, "log10_per_second": {"r²SCAN+rVV10": -1.4, "HSE06-D3(BJ)": -2.2, "rev-vdW-DF2": -0.5, "RPBE": -0.3}, "spread_in_decades": 1.7}, {"celsius": 1000, "log10_per_second": {"r²SCAN+rVV10": 1.1, "HSE06-D3(BJ)": 0.4, "rev-vdW-DF2": 1.8, "RPBE": 2.0}, "spread_in_decades": 1.4}]}]}, "notes": ["HSE06-D3(BJ)'s values, and those on a cluster that build on them, are less sure, since the program warned of saddle 2 (dispersion reference change).", "rev-vdW-DF2's values are less sure, since the program warned of saddle 2 (cancelled moments).", "RPBE's values are less sure, since the program warned of saddle 2 (cancelled moments).", "ωB97M-V on a cluster gave no energy for saddle 2. A closed shell or a doublet on the cluster can't stand for the slab's spin."], "states": {"about": "All of these are r²SCAN+rVV10's, unless a key names another method. An atom's number is its place in the cell, and a bonded neighbour is any atom within about 1.3 times the sum of the covalent radii, which at a saddle can be a mere contact. Energies count from the surface before the step, with any arriving gas far away. An imaginary wavenumber is from DFT's curvature along a direction that the optimiser's model gave, so its size is a lower limit. Stiff vibrations are the harmonic ones above 1300 cm⁻¹, of the atoms around the reacting bonds alone. Bader's charges are left out where their basins were doubtful, and on a slab with covalent bonds between like atoms, where their signs can mislead. Löwdin's are on another scale, and are too positive by the electrons that their orbitals miss, as their mean shows. Atoms' moments are Hirshfeld's. A slab's gap and edges are those of the whole thin slab at its k-points, surface states and underside included, so they aren't the material's own. Those points omit Γ, so they can overstate even the slab's gap, and serve only to compare states. The dipole is the whole cell's, and is positive where its positive end is on top.", "in_order": [{"state": "the surface before the step", "is": "a minimum", "energy_eV": 0.0, "stiff_vibrations_per_cm": [2157, 2161, 2164], "bonded_neighbours_Å": {"Si11": "H159 1.49, Si27 2.34, Si12 2.40, Ge23 2.38", "Ge23": "Si11 2.38, Si7 2.38, Si39 2.38, Si38 2.39"}, "loewdin_charges_e": {"Si11": 0.18, "Ge23": -0.1, "mean of all atoms": 0.04}, "gap_eV": {"r²SCAN+rVV10": 1.93, "HSE06-D3(BJ)": 2.41}, "band_edges_from_the_vacuum_eV": {"r²SCAN+rVV10": {"highest_filled": -5.28, "lowest_empty": -3.35}, "HSE06-D3(BJ)": {"highest_filled": -5.53, "lowest_empty": -3.12}}, "dipole_e_Å": 0.24}, {"state": "the path's start", "is": "a minimum", "energy_eV": 0.0}, {"state": "saddle 1", "is": "a saddle", "energy_eV": 2.98, "imaginary_wavenumber_per_cm": 289, "stiff_vibrations_per_cm": [2137, 2157, 2201], "bonded_neighbours_Å": {"Si11": "H159 1.48, Ge23 2.25, Si12 2.40, Si7 2.62", "Ge23": "Si11 2.25, Si38 2.35, Si39 2.36, Si7 2.88"}, "loewdin_charges_e": {"Si11": 0.31, "Ge23": 0.07, "mean of all atoms": 0.04}, "gap_eV": {"r²SCAN+rVV10": 0.56, "HSE06-D3(BJ)": 0.92}, "dipole_e_Å": 0.25, "other_bonds_since_the_reactants": "Si7–Si11 formed, and Si11–Si27 parted"}, {"state": "intermediate 1", "is": "a minimum", "energy_eV": 1.76, "other_bonds_since_the_reactants": "Si7–Si11 and Ge23–Si27 formed, and Si7–Ge23 and Si11–Si27 parted"}, {"state": "saddle 2", "is": "a saddle", "energy_eV": 3.43, "imaginary_wavenumber_per_cm": 134, "stiff_vibrations_per_cm": [2128, 2134, 2137], "bonded_neighbours_Å": {"Si11": "H159 1.50, Si7 2.33, Ge23 2.36", "Ge23": "Si11 2.36, Si39 2.46, Si27 2.47, Si38 2.77, Si12 2.82"}, "loewdin_charges_e": {"Si11": 0.18, "Ge23": -0.1, "mean of all atoms": 0.04}, "moments_muB": {"cell": 2.0, "Si11": 0.67, "Si12": 0.31, "Si38": 0.25}, "gap_eV": {"r²SCAN+rVV10": 0.62, "HSE06-D3(BJ)": 0.86}, "dipole_e_Å": 0.22, "other_bonds_since_the_reactants": "Si7–Si11, Si12–Ge23 and Ge23–Si27 formed, and Si7–Ge23, Si11–Si12 and Si11–Si27 parted"}, {"state": "intermediate 2", "is": "a minimum", "energy_eV": 1.42, "other_bonds_since_the_reactants": "Si7–Si11, Si11–Si38, Si12–Ge23 and Ge23–Si27 formed, and Si7–Ge23, Si11–Si12, Si11–Si27 and Ge23–Si38 parted"}, {"state": "saddle 3", "is": "a saddle", "energy_eV": 2.41, "imaginary_wavenumber_per_cm": 264, "stiff_vibrations_per_cm": [2051, 2146, 2165], "bonded_neighbours_Å": {"Si11": "H159 1.50, Si7 2.34, Si38 2.37, Si39 2.57, Ge23 2.63", "Ge23": "Si27 2.43, Si12 2.44, Si11 2.63"}, "loewdin_charges_e": {"Si11": 0.07, "Ge23": -0.04, "mean of all atoms": 0.04}, "gap_eV": {"r²SCAN+rVV10": 0.69, "HSE06-D3(BJ)": 1.11}, "dipole_e_Å": 0.16, "other_bonds_since_the_reactants": "Si7–Si11, Si11–Si38, Si11–Si39, Si12–Ge23 and Ge23–Si27 formed, and Si7–Ge23, Si11–Si12, Si11–Si27, Ge23–Si38 and Ge23–Si39 parted"}, {"state": "intermediate 3", "is": "a minimum", "energy_eV": 1.32, "other_bonds_since_the_reactants": "Si7–Si11, Si11–Si38, Si11–Si39, Si12–Ge23, Ge23–Si27 and Ge23–H159 formed, and Si7–Ge23, Si11–Si12, Si11–Ge23, Si11–Si27, Ge23–Si38 and Ge23–Si39 parted"}, {"state": "saddle 4", "is": "a saddle", "energy_eV": 1.43, "imaginary_wavenumber_per_cm": 415, "stiff_vibrations_per_cm": [1756, 2153, 2156], "bonded_neighbours_Å": {"Si11": "H159 1.88, Si39 2.33, Si7 2.35, Si38 2.36, Ge23 2.74", "Ge23": "H159 1.60, Si27 2.40, Si12 2.46, Si11 2.74"}, "loewdin_charges_e": {"Si11": 0.12, "Ge23": -0.07, "mean of all atoms": 0.04}, "gap_eV": {"r²SCAN+rVV10": 1.88, "HSE06-D3(BJ)": 2.31}, "dipole_e_Å": 0.19, "other_bonds_since_the_reactants": "Si7–Si11, Si11–Si38, Si11–Si39, Si12–Ge23, Ge23–Si27 and Ge23–H159 formed, and Si7–Ge23, Si11–Si12, Si11–Si27, Si11–H159, Ge23–Si38 and Ge23–Si39 parted"}, {"state": "the path's end", "is": "a minimum", "energy_eV": 0.1, "stiff_vibrations_per_cm": [2067, 2160, 2162], "bonded_neighbours_Å": {"Si11": "Si7 2.34, Si39 2.34, Si38 2.36, Ge23 2.38", "Ge23": "H159 1.53, Si11 2.38, Si27 2.38, Si12 2.44"}, "loewdin_charges_e": {"Si11": 0.04, "Ge23": 0.03, "mean of all atoms": 0.04}, "gap_eV": {"r²SCAN+rVV10": 1.93, "HSE06-D3(BJ)": 2.41}, "dipole_e_Å": 0.24, "other_bonds_since_the_reactants": "Si7–Si11, Si11–Si38, Si11–Si39, Si12–Ge23, Ge23–Si27 and Ge23–H159 formed, and Si7–Ge23, Si11–Si12, Si11–Si27, Si11–H159, Ge23–Si38 and Ge23–Si39 parted"}]}, "structures": {"about": "Positions in Å of the reacting groups and the atoms that hold them, with the vacuum along +z. The slab is periodic in its plane, so two bonded atoms may be printed a cell apart. The minima and saddles are r²SCAN+rVV10's.", "the path's start": "Si7 8.28 3.75 15.13; Si11 8.28 7.60 15.12; Si12 10.68 7.58 15.10; Ge23 7.65 5.68 13.88; Si27 7.68 9.47 13.86; Si38 5.65 5.68 12.58; Si39 9.48 5.68 12.35; H159 7.73 7.61 16.51", "saddle 1": "Si7 8.61 3.91 15.41; Si11 8.55 6.53 15.55; Si12 10.77 7.36 15.17; Ge23 7.60 5.91 13.60; Si27 7.59 9.29 14.00; Si38 5.53 5.71 12.49; Si39 9.56 5.65 12.30; H159 7.74 6.86 16.74", "saddle 2": "Si7 8.45 3.40 15.56; Si11 7.36 5.43 15.87; Si12 10.51 7.47 14.95; Ge23 7.93 6.79 14.02; Si27 7.63 9.22 13.69; Si38 5.76 5.78 12.63; Si39 9.48 5.76 12.42; H159 5.88 5.29 16.05", "saddle 3": "Si7 8.25 3.67 15.15; Si11 7.37 5.56 14.10; Si12 10.89 7.68 15.08; Ge23 8.47 7.58 15.37; Si27 7.78 9.36 13.88; Si38 5.64 5.59 12.47; Si39 9.39 5.85 12.53; H159 6.36 6.10 15.08", "saddle 4": "Si7 8.27 3.80 15.07; Si11 7.71 5.72 13.84; Si12 10.69 7.53 15.12; Ge23 8.28 7.82 15.51; Si27 7.65 9.44 13.84; Si38 5.69 5.69 12.61; Si39 9.49 5.70 12.35; H159 7.37 6.51 15.52", "the path's end": "Si7 8.26 3.77 15.10; Si11 7.67 5.66 13.85; Si12 10.70 7.57 15.10; Ge23 8.26 7.57 15.13; Si27 7.67 9.49 13.85; Si38 5.68 5.68 12.59; Si39 9.46 5.68 12.36; H159 7.69 7.57 16.56"}, "notes_on_the_results": {"doubts": ["The total spin changes between intermediate 1 and saddle 2. The crossing between the spin states wasn't calculated, and may lie higher or slow the step.", "The total spin changes between saddle 2 and intermediate 2. The crossing between the spin states wasn't calculated, and may lie higher or slow the step.", "The single point of saddle 2 has a force of 0.21 eV/Å, where the run that made its structure had 0.02."]}, "run_times": ["r²SCAN+rVV10 relaxation in our DFT code, with the learned potential PET-MAD choosing the steps, 4 runs (160 atoms): 44 to 99 s each on 16 vCPUs (AMD EPYC, Intel Xeon).", "r²SCAN+rVV10 single point in our DFT code, with a search for lower electronic states, 20 runs (160 atoms): 80 to 456 s each on 16 vCPUs (AMD EPYC).", "search for the step's paths with the learned potential PET-MAD and D3(BJ) (160 atoms): 7,202 s on 16 vCPUs (AMD EPYC).", "r²SCAN+rVV10 search for saddles and their ends in our DFT code, with the learned potential PET-MAD choosing the steps, 2 runs (160 atoms): 2,384 to 7,083 s each on 16 vCPUs (AMD EPYC).", "rev-vdW-DF2 single point in our DFT code, with a search for lower electronic states (160 atoms): 101 s on 16 vCPUs (AMD EPYC).", "RPBE single point in our DFT code, with a search for lower electronic states (160 atoms): 48 s on 16 vCPUs (Intel Xeon).", "HSE06-D3(BJ) single point in our DFT code, with a search for lower electronic states (160 atoms): 19 s on one H200.", "rev-vdW-DF2 single points on 5 structures in our DFT code, with a search for lower electronic states (160 atoms): 520 s on 16 vCPUs (AMD EPYC).", "RPBE single points on 5 structures in our DFT code, with a search for lower electronic states (160 atoms): 501 s on 16 vCPUs (Intel Xeon).", "HSE06-D3(BJ) single points on 5 structures in our DFT code, with a search for lower electronic states (160 atoms): 115 s on one H200.", "r²SCAN+rVV10 force constants by finite differences in our DFT code, 6 runs (160 atoms): 701 to 3,485 s each on 16 vCPUs (AMD EPYC).", "single points of a molecule or a capped cluster in HSE06-D3(BJ), ωB97M-V, r²SCAN+rVV10, in a triple-zeta basis, in our DFT code, 5 runs (56 atoms): 122 to 176 s each on 16 vCPUs (AMD EPYC)."]}